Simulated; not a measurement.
{"formula": "Zr2TiNi2Pd2As4", "space_group": "Pm", "property": "Seebeck coefficient against doping and temperature", "of": {"carriers": "electrons"}, "method": {"name": "Boltzmann equation at a constant relaxation time, on r²SCAN's bands with spin–orbit coupling", "program": "The DFT code and BoltzTraP2 26.3.1", "known_error": "In our tests on six undoped semimetals at 300 K, it had the wrong sign in four, and missed the measured coefficients by 9 to 177 μV/K. In later tests with the DFT code on ScAs and WSi₂, whose bands overlap by over 1 eV, it had the right signs, and missed their small coefficients by up to 7 μV/K. Our only test on a doped crystal whose bands overlap by over 0.1 eV in r²SCAN was Cu₃SbSe₄, which is really a semiconductor, and there it missed measured coefficients by up to 340 μV/K."}, "notes": ["BoltzTraP2 interpolated the bands from 673 k-points that symmetry leaves distinct, and misses further points near the edges by about 2 meV.", "Each mass is that of one parabolic band with as many electrons and the same conductivity or Seebeck coefficient. Those are of the electrons alone, and count the undoped crystal's own among them.", "The values without an axis are for grains of all orientations side by side. In so low a symmetry the axes are the conductivity's principal ones, which are found anew at each doping and temperature.", "While one sign of carrier conducts, the coefficient depends on how the relaxation time changes with energy, and not on its length. The second set of values has scattering in proportion to the density of states, which in doped crystals missed measurements by more, nearly always falling short, and sometimes had the wrong sign. Among undoped semimetals it had the measured sign in CoSi, NbP, NbAs, TaAs and ScAs, but on r²SCAN's bands not in Fe₂VAl.", "Doping only moves the Fermi level in the static crystal's bands, which is crude at 10²¹ per cm³. Phonon drag and polarons are left out, and whether the crystal can be so doped or so heated isn't calculated."], "caution": "Some of these results are doubtful; see the notes after them.", "structure": {"cell": {"a": 6.453, "b": 3.838, "c": 7.374, "beta": 90.78}, "sites": [["Zr", "1a", 0, 0, 0], ["Zr", "1b", 0.0727, 0.5, 0.6113], ["Ti", "1a", 0.5103, 0, 0.1256], ["Ni", "1a", 0.9108, 0, 0.3603], ["Ni", "1b", 0.1547, 0.5, 0.25], ["Pd", "1a", 0.3926, 0, 0.7336], ["Pd", "1b", 0.6892, 0.5, 0.8699], ["As", "1a", 0.2945, 0, 0.4043], ["As", "1a", 0.7821, 0, 0.6618], ["As", "1b", 0.2945, 0.5, 0.9506], ["As", "1b", 0.7751, 0.5, 0.2141]], "relaxed_in": "r²SCAN", "starting_structure": "a calculated one from the Open Quantum Materials Database"}, "values": {"net_doping_per_cm3": [1e+18, 1e+19, 1e+20, 1e+21], "seebeck_coefficient_microvolt_per_K": {"300 K": [-1, -2, -11, -59], "600 K": [-4, -5, -13, -62], "900 K": [-7, -7, -11, -44]}, "seebeck_coefficient_with_scattering_by_density_of_states_microvolt_per_K": {"300 K": [3, 4, 6, 29], "600 K": [20, 20, 20, 28], "900 K": [28, 28, 29, 31]}, "seebeck_coefficient_by_axis_microvolt_per_K": {"best conducting": {"300 K": [7, 7, 1, -69], "600 K": [27, 27, 20, -81], "900 K": [35, 35, 31, -4]}, "second": {"300 K": [-15, -16, -29, -38], "600 K": [-35, -36, -45, -32], "900 K": [-40, -41, -45, -72]}, "third": {"300 K": [5, 4, -7, -76], "600 K": [-27, -27, -32, -83], "900 K": [-54, -54, -55, -74]}}, "conductivity_over_relaxation_time_1e18_per_ohm_m_s": {"300 K": [14, 14, 15, 23], "600 K": [19, 19, 19, 23], "900 K": [23, 23, 23, 25]}, "conductivity_over_relaxation_time_by_axis_1e18_per_ohm_m_s": {"best conducting": {"300 K": [21, 21, 21, 30], "600 K": [26, 26, 26, 28], "900 K": [33, 33, 33, 31]}, "second": {"300 K": [15, 15, 15, 25], "600 K": [20, 20, 20, 27], "900 K": [23, 23, 24, 28]}, "third": {"300 K": [7.6, 7.6, 7.6, 13], "600 K": [11, 11, 11, 14], "900 K": [13, 13, 13, 16]}}, "undoped_seebeck_coefficient_microvolt_per_K": {"300 K": -1, "600 K": -4, "900 K": -7}, "undoped_seebeck_coefficient_with_scattering_by_density_of_states_microvolt_per_K": {"300 K": 3, "600 K": 20, "900 K": 28}, "undoped_seebeck_coefficient_by_axis_microvolt_per_K": {"best conducting": {"300 K": 7, "600 K": 28, "900 K": 35}, "second": {"300 K": -15, "600 K": -35, "900 K": -40}, "third": {"300 K": 5, "600 K": -27, "900 K": -54}}, "undoped_conductivity_over_relaxation_time_1e18_per_ohm_m_s": {"300 K": 14, "600 K": 19, "900 K": 23}, "undoped_conductivity_over_relaxation_time_by_axis_1e18_per_ohm_m_s": {"best conducting": {"300 K": 21, "600 K": 26, "900 K": 33}, "second": {"300 K": 15, "600 K": 20, "900 K": 23}, "third": {"300 K": 7.6, "600 K": 11, "900 K": 13}}, "undoped_carriers_of_each_sign_per_cm3": {"300 K": 2.1e+20, "600 K": 3.8e+20, "900 K": 6.6e+20}, "fermi_level_above_the_conduction_band_bottom_eV": {"300 K": [0.1, 0.1, 0.11, 0.2], "600 K": [0.09, 0.09, 0.1, 0.17], "900 K": [0.07, 0.07, 0.08, 0.14]}, "conductivity_mass_in_electron_masses": {"300 K": [0.79, 0.8, 0.84, 1.3], "600 K": [1.2, 1.2, 1.3, 1.6], "900 K": [1.8, 1.8, 1.9, 2.1]}, "seebeck_mass_in_electron_masses": {"300 K": [1.2, 1.2, 1.3, 2.5], "600 K": [1.9, 1.9, 1.9, 2.3], "900 K": [2.1, 2.1, 2.2, 2.2]}, "highest_power_factor_over_relaxation_time_1e10_W_per_m_K2_s": {"300 K": 8.0, "600 K": 9.0, "900 K": 4.9}, "doping_at_that_power_factor_per_cm3": {"300 K": 1e+21, "600 K": 1e+21, "900 K": 1e+21}, "seebeck_coefficient_at_that_power_factor_microvolt_per_K": {"300 K": -59, "600 K": -62, "900 K": -44}, "overlap_of_these_bands_eV": 0.21}, "ground_state": {"method": "r²SCAN", "program": "dft", "energy_above_hull_meV_per_atom": 14, "magnetic_order": "none"}, "notes_on_the_results": {"notes": ["The undoped crystal's own electrons and holes change the coefficient by 10 μV/K or more up to 10²¹ per cm³ at 300 K, up to 10²¹ at 600 K and up to 10²¹ at 900 K, and the second set's often at heavier doping and lower temperature too. Those values hang on the overlap, and on giving electrons and holes the same relaxation time. r²SCAN can close a real gap. HSE06 gives these bands no gap.", "The bands have an overlap of 0.21 eV, against an overlap of 0.23 eV without spin–orbit coupling. A narrow gap or an overlap can change much with the method, and these results with it.", "Within 0.3 eV of their bottom, the conduction bands have minima at the zone-boundary point k = (0, 0, 0.5) (one valley), at a point near k = (0.47, 0.36, 0.46) (2 valleys, 0.20 eV higher), at the zone-boundary point k = (0, 0.5, 0.5) (one valley, in one spin–orbit branch, 0.22 eV higher) and at the zone-boundary point k = (0, 0.5, 0.5) (one valley, 0.26 eV higher). Here k is in the reciprocal axes of the conventional cell. Valleys with a barrier of under 15 meV between them count as one. Where the coupling parts the spins, a valley that is named for a point may lie beside it.", "If the real crystal has a gap, even HSE06 may leave it too narrow or closed, since the structure was relaxed without one, which can move the bonds that set it.", "The undoped values hang on the overlap, and the coefficient above all on the assumption that electrons and holes have the same relaxation time. At 300, 600 and 900 K the two sets disagree even in its sign, so the bands alone don't settle it.", "The highest power factor is sought among the dopings of 10¹⁷ to 10²¹ per cm³ that give the coefficient the carriers' own sign, and leave the Fermi level within 0.5 eV of the overlap. At 300, 600 and 900 K it is still rising at one of those limits. At 300, 600 and 900 K its coefficient is under 100 μV/K in size, so the carriers' own conduction of heat would leave a poor thermoelectric."]}, "run_times": {"this_property": ["r²SCAN+SOC single point with band energies, 6 runs (11 atoms, 288 k-points): from 58 s (bands at 96 k-points) to 1.9 min (bands at 145 k-points) on 16 vCPUs (AMD EPYC), summing to 7.8 min.", "BoltzTraP2, band interpolation and Boltzmann transport (11 atoms, 22 bands, 673 irreducible k-points): 47 s on 4 vCPUs (AMD EPYC).", "BoltzTraP2, band interpolation and search for valleys (11 atoms, 22 bands, 673 irreducible k-points): 28 s on 4 vCPUs (AMD EPYC).", "Together these used 2.2 vCPU-hours."]}}